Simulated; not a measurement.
{"formula": "Cd3O2S", "space_group": "Cc", "property": "spin–orbit splittings at the band edges", "method": {"name": "r²SCAN with spin–orbit coupling", "program": "dft", "known_error": "In our tests on 11 semiconductors with no atom heavier than tellurium, r²SCAN's split-off energies were typically 5% under the measured ones (in Carrier and Wei, arXiv:cond-mat/0403409), while its gaps are usually too narrow, and its spin splittings have had only one test against measurement (Sakano et al., arXiv:1205.3005)."}, "notes": ["The bands, and so the gap, were made self-consistent with spin–orbit coupling, with no atom moved.", "The remaining notes are on the crystal's structure and ground state.", "The gap of an oxide of Zn, Cd, In or tetravalent Sn in r²SCAN is often half the real one."], "structure": {"cell": {"a": 6.493, "b": 11.371, "c": 6.449, "beta": 108.76}, "sites": [["Cd", "4a", 0, 0.0804, 0], ["Cd", "4a", 0.0561, 0.2263, 0.5059], ["Cd", "4a", 0.0568, 0.3956, 0.0427], ["O", "4a", 0.4116, 0.2587, 0.6427], ["O", "4a", 0.4101, 0.4185, 0.1387], ["S", "4a", 0.4112, 0.0903, 0.1324]], "relaxed_in": "r²SCAN", "starting_structure": "a calculated one from the Alexandria database"}, "values": {"r²SCAN_gap_without_the_coupling_eV": 0.42, "r²SCAN_gap_with_the_coupling_eV": 0.42, "valence_top_at": "Γ", "conduction_bottom_at": "Γ", "valence_spin_splitting_meV": 0, "valence_spin_splitting_coefficient_α_eV_Å": "under 0.05", "conduction_spin_splitting_meV": 0, "conduction_spin_splitting_coefficient_α_eV_Å": "under 0.05"}, "ground_state": {"method": "r²SCAN", "program": "dft", "energy_above_hull_meV_per_atom": 88, "magnetic_order": "none"}, "notes_on_the_results": {"notes": ["Without the coupling, the valence edge at Γ has three levels within 137 meV. With it, the second pair of levels there lies 106 meV lower than the first, and the third 138 meV lower. The closest fit to one threefold level has a split-off energy of 8.6 meV. That doesn't count as a value, since unrelated levels can fit so small an energy by chance.", "Without the coupling, the conduction edge isn't a threefold level that lies clear of the other bands, so it gets no split-off energy.", "Spins at the valence edge: the band's two branches lie within 1 meV of each other. Near Γ they have no splitting that is linear in k, or one with a coefficient under 0.05 eV Å.", "Spins at the conduction edge: the band's two branches lie within 1 meV of each other. Near Γ they have no splitting that is linear in k, or one with a coefficient under 0.05 eV Å."]}, "run_times": {"this_property": ["r²SCAN+SOC single point with band energies (12 atoms, 80 k-points, with a search for the band edges over many further k-points): 48 s on 16 vCPUs (AMD EPYC)."]}}